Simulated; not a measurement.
{"formula": "DyTi2Ga4", "space_group": "I4/mmm", "property": "plasma frequency and Fermi velocity", "method": {"name": "r²SCAN", "program": "Our DFT code and BoltzTraP2 26.3.1", "known_error": "In our tests on 28 metals, its plasma frequencies missed the measured ones by 13% in the median and were mostly too high, most of all in the magnets Fe and FeSn, at 1.7 and 2.6 times the measured."}, "notes": ["BoltzTraP2 interpolated the bands from 216 irreducible k-points. The sums over the Fermi surface are at 300 K, without spin–orbit coupling. The plasma frequency is Drude's, unscreened. All electrons are taken to have one mean free path λ, which isn't calculated. Correlations that make electrons heavier are left out.", "These are the figures of the magnetic order that is given, and can change much with that order.", "The remaining notes are on the crystal's structure and ground state.", "Dy is calculated as trivalent, with its 4f electrons held in the core, so their moment and levels are left out. Its PAW file is pslibrary's, regenerated with an added f projector that was set by agreement with VASP.", "r²SCAN can give a metal moments that are too large, or that the real one lacks, and can choose the wrong order."], "structure": {"cell": {"a": 6.671, "c": 5.54}, "sites": [["Dy", "2a", 0, 0, 0], ["Ti", "4d", 0, 0.5, 0.25], ["Ga", "8h", 0.3056, 0.3056, 0]], "relaxed_in": "r²SCAN", "starting_structure": "a calculated one from the Materials Project"}, "values": {"plasma_frequency_eV": 2.7, "rms_fermi_velocity_1e5_m_per_s": 3.1, "resistivity_times_mean_free_path_1e-16_ohm_m2": 22.8, "lowest_plasma_frequency_eV": 2.51, "highest_plasma_frequency_eV": 3.04, "resistivity_times_mean_free_path_along_best_axis_1e-16_ohm_m2": 19.3, "resistivity_times_mean_free_path_along_worst_axis_1e-16_ohm_m2": 25.1}, "ground_state": {"method": "r²SCAN", "program": "our DFT code", "energy_above_hull_meV_per_atom": 20, "magnetic_order_without_4f_moments": "antiferromagnetic"}, "notes_on_the_results": {"notes": ["The plasma frequency is 2.51 eV in the ab plane and 3.04 along c, with a root mean square of 2.70. On their own k-mesh, these sums have 0.51 states per eV and atom at the Fermi level.", "The resistivity times λ is 25.1 × 10⁻¹⁶ Ω m² in the ab plane and 19.3 along c, with a harmonic mean of 22.8."]}, "run_times": {"this_property": ["Our DFT code, r²SCAN single point with band energies, 5 runs (14 atoms, 360 k-points, spin-polarised): from 25 s (bands at 42 k-points) to 52 s (bands at 320 k-points) on 16 vCPUs (AMD EPYC), summing to 3.4 min.", "BoltzTraP2, band interpolation and Boltzmann transport, 3 runs (14 atoms, 16 bands): from 4 s (42 irreducible k-points) to 4 s (216 irreducible k-points) on 4 vCPUs (Intel Xeon), summing to 12 s.", "Together these used 55 vCPU-minutes."]}}